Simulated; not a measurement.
{"formula": "CePa4O10", "space_group": "I4/mmm", "property": "band gap", "method": {"name": "HSE06, without phonons or spin–orbit coupling", "program": "dft", "known_error": "In our tests HSE06 left no gap in two magnets that are measured to have one of about 1 eV or more."}, "notes": ["The calculation keeps the crystal's symmetry, so it could miss a gap that needs orbitals or charges to order, or atoms to pair.", "The remaining notes are on the crystal's structure and ground state.", "Few compounds of Pa have been made, so a missing competing phase is likelier than usual.", "r²SCAN leaves the 4f electron of trivalent Ce at the Fermi level, which can make an insulator a metal. A partly filled 4f shell has several states in r²SCAN, and a calculation can end in one that is up to 0.1 eV per atom above the lowest.", "r²SCAN can give a metal moments that are too large, or that the real one lacks, and can choose the wrong order."], "caution": "Some of these results are doubtful; see the notes after them.", "structure": {"cell": {"a": 3.853, "c": 27.444}, "sites": [["Ce", "2a", 0, 0, 0], ["Pa", "4e", 0, 0, 0.2004], ["Pa", "4e", 0, 0, 0.4004], ["O", "4d", 0, 0.5, 0.25], ["O", "8g", 0, 0.5, 0.0548], ["O", "8g", 0, 0.5, 0.1511]], "relaxed_in": "r²SCAN", "starting_structure": "a guess, made by putting other elements into another crystal's structure, and relaxing or resizing it with learned potentials"}, "values": {"band_gap_eV": 0.0, "sizes_of_the_largest_moments_within_atomic_spheres_μB": {"Ce": 0.94, "Pa": 0.72}}, "ground_state": {"method": "r²SCAN", "program": "dft", "energy_above_hull_meV_per_atom": 18, "band_gap_eV": 0.0, "band_gap_with_spin_orbit_eV": 0.0, "magnetic_order": "antiferromagnetic", "kind_of_order_is_decided_in_this_method": false}, "notes_on_the_results": {"notes": ["The moments change markedly in HSE06: one on Ce is 0.94 μB and has turned over, against 0.84 μB in r²SCAN.", "HSE06's run for the gap ends with other moments than the ground state's: the moment on one Pa goes from 0.08 to 0.39 μB.", "The remaining notes are on the crystal's structure and ground state.", "The magnetic order is undecided, since the lowest states are too close to rank with confidence.", "In its magnetic order, a distortion shifts atoms by up to 0.01 Å, which is averaged out in the structure that is given.", "r²SCAN puts the filled 5f levels of protactinium too high and the empty ones too low, which can close a gap. Such salts are usually insulators, so the real crystal may well have a gap.", "Spin–orbit coupling takes the ground state's density of states at the Fermi level from 0.63 to 0.82 per eV per atom. So large a change may come from a sharp peak, and is then unreliable."]}, "run_times": {"this_property": ["HSE06 single point with band energies (30 atoms, 49 k-points, bands at 12 k-points, spin-polarised): 3.9 h on 32 vCPUs (Intel Xeon).", "PBEsol+U single point, 3 runs (30 atoms, 10 k-points, spin-polarised): 69 s to 5.5 min each on 4 vCPUs (Intel Xeon), summing to 8.1 min.", "PBEsol+U search for the lowest filling of the orbitals (30 atoms, 10 k-points, spin-polarised, light settings): 19 min on 16 vCPUs (Intel Xeon).", "HSE06 single point with band energies, with its SCF unconverged, 2 runs (30 atoms, 49 k-points, bands at 12 k-points, spin-polarised): 12 to 16 min each on 32 vCPUs (Intel Xeon).", "Together these used 146 vCPU-hours."]}}